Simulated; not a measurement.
{"formula": "YIn(PO4)2", "space_group": "I-4m2", "property": "effective masses", "method": {"name": "r²SCAN without spin–orbit coupling or phonons, as the bare bands' conductivity masses, averaged over each edge's carriers at 300 K", "program": "The DFT code and BoltzTraP2 26.3.1", "known_error": "We have no test on bands as narrow as its holes', whose masses depend strongly on the functional, and whose real carriers often hop as small polarons, while in our tests the electrons' masses of 12 semiconductors were 8% off HSE06's."}, "notes": ["A carrier's mass is the harmonic mean over directions.", "The distance to the next band is the least at one k-point, among the states within 0.1 eV of the edge.", "The remaining notes are on the crystal's structure and ground state.", "The gap in r²SCAN is typically 20 to 30% too narrow, by our tests."], "values": {"electron_mass_mₑ": 0.55, "electron_masses_by_direction_mₑ": {"in the ab plane": 0.49, "along c": 0.71}, "electron_density_of_states_mass_mₑ": 0.54, "effective_density_of_conduction_states_at_300_K_per_cm3": 1e+19, "conduction_bottom_at": "Γ", "distance_to_the_next_conduction_band_eV": 3.24, "hole_mass_mₑ": 3.1, "hole_masses_by_direction_mₑ": {"in the ab plane": 2.3, "along c": 8.6}, "hole_density_of_states_mass_mₑ": 4.4, "effective_density_of_valence_states_at_300_K_per_cm3": 2.3e+20, "valence_top_at": "Γ", "distance_to_the_next_valence_band_eV": 0.11}, "structure": {"cell": {"a": 6.817, "c": 5.949}, "sites": [["Y", "2a", 0, 0, 0], ["In", "2c", 0, 0.5, 0.25], ["P", "2b", 0, 0, 0.5], ["P", "2d", 0, 0.5, 0.75], ["O", "8i", 0.1774, 0, 0.6614], ["O", "8i", 0.3258, 0, 0.085]], "relaxed_in": "r²SCAN", "starting_structure": "a calculated one, made by putting other elements into a structure from the Materials Project or the Crystallography Open Database and relaxing it with the learned potential PET-OMat"}, "ground_state": {"method": "r²SCAN", "program": "dft", "energy_above_hull_meV_per_atom": 28, "magnetic_order": "none"}, "run_times": {"this_property": ["r²SCAN single point with band energies, 4 runs (12 atoms, 4×4×4 k-mesh): from 7 s (bands at 1 k-point) to 12 s (bands at 54 k-points) on 4 vCPUs (AMD EPYC), summing to 39 s.", "r²SCAN single point with band energies, 3 runs (12 atoms, 4×4×4 k-mesh): from 9 s to 14 s (both of those: bands at 320 k-points) on 16 vCPUs (AMD EPYC), summing to 33 s.", "BoltzTraP2, band interpolation and Boltzmann transport (12 atoms, 4 bands, 219 irreducible k-points): 11 s on 4 vCPUs (AMD EPYC).", "Together these used 12 vCPU-minutes."]}}